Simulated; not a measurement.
{"formula": "Sr3Al2WO9", "space_group": "P-3m1", "property": "dielectric response", "method": {"name": "r²SCAN perturbation theory, at 0 K", "program": "dft", "known_error": "In our tests against measurements, in r²SCAN, electronic permittivities under 5, in transition metals' compounds, were typically 10% off (4 crystals), and static ones from 20 to 40 were 16% off (20, mostly measured at room temperature)."}, "notes": ["The indices and the reflectance, at normal incidence, hold well below the gap and above the vibrations, and the polarisability is by Clausius and Mossotti's relation. A single permittivity is a mean over directions, and the single index and the reflectance follow from the mean electronic permittivity. The principal indices are listed lowest first, and the birefringence is their spread.", "Tensors have x along a and y in the plane of a and b, and a Born tensor is that of the atom at its site's listed position, with a row for each direction of the field. An element's sites are numbered in the structure's order.", "The listed frequencies are harmonic, at Γ and transverse, with each degenerate set given once. Stability away from Γ wasn't calculated.", "The values leave out spin–orbit coupling.", "The remaining notes are on the crystal's structure and ground state.", "The gap in r²SCAN is typically 20 to 30% too narrow, by our tests.", "With spin–orbit coupling a gap in r²SCAN is usually too narrow, so it needn't be nearer the real one than the gap without."], "structure": {"cell": {"a": 5.426, "c": 6.684}, "sites": [["Sr", "1a", 0, 0, 0], ["Sr", "2d", "1/3", "2/3", 0.3143], ["Al", "2d", "1/3", "2/3", 0.8522], ["W", "1b", 0, 0, 0.5], ["O", "3e", 0.5, 0, 0], ["O", "6i", 0.1669, 0.8331, 0.6651]], "relaxed_in": "r²SCAN", "starting_structure": "a calculated one from the Alexandria database"}, "values": {"static_permittivity": 22.2, "electronic_permittivity": 4.18, "ionic_permittivity": 18.0, "refractive_index": 2.04, "principal_refractive_indices": [2.043, 2.043, 2.046], "birefringence": 0.003, "reflectance_below_the_gap": 0.118, "electronic_polarisability_Å3_per_formula_unit": 20.9, "static_permittivity_tensor": [[22.9, 0, 0], [0, 22.9, 0], [0, 0, 20.9]], "electronic_permittivity_tensor": [[4.18, 0, 0], [0, 4.18, 0], [0, 0, 4.19]], "born_charges_e": [{"site": "Sr1", "mean": 2.58, "tensor": [[2.36, 0, 0], [0, 2.36, 0], [0, 0, 3.04]]}, {"site": "Sr2", "mean": 2.56, "tensor": [[2.64, 0, 0], [0, 2.64, 0], [0, 0, 2.38]]}, {"site": "Al", "mean": 3.63, "tensor": [[3.57, 0, 0], [0, 3.57, 0], [0, 0, 3.76]]}, {"site": "W", "mean": 7.05, "tensor": [[7.27, 0, 0], [0, 7.27, 0], [0, 0, 6.59]]}, {"site": "O1", "mean": -2.34, "tensor": [[-2.18, 0, 0], [0, -2.3, 0.11], [0, -0.39, -2.53]]}, {"site": "O2", "mean": -2.5, "tensor": [[-2.96, 0.7, -1.06], [0.7, -2.15, 0.61], [-0.83, 0.48, -2.39]]}], "infrared_active_frequencies_cm-1": [122, 132, 157, 171, 189, 295, 303, 315, 334, 349, 449, 497, 580, 663, 670, 825], "permittivity_that_each_adds": [1.53, 0.04, 1.85, 2.22, 1.21, 1.04, 4.3, 2.21, 0.89, 1.99, 0.02, 0.09, 0.01, 0.46, 0.18, 0.0], "other_optical_frequencies_cm-1": [139, 141, 174, 184, 194, 305, 427, 431, 472, 526, 637, 857], "highest_polar_longitudinal_frequency_cm-1": 825}, "ground_state": {"method": "r²SCAN", "program": "dft", "energy_above_hull_meV_per_atom": 0, "magnetic_order": "none"}, "notes_on_the_results": {"notes": ["Of the 18.0 that the ions add to the mean permittivity, 4.30 comes from the vibration at 303 cm⁻¹ (kinetic energy 75% O and 21% W), 2.22 from that at 171 cm⁻¹ (65% Sr, 20% O and 11% W) and 2.21 from that at 315 cm⁻¹ (87% O). The lowest vibration that adds 0.1 or more is at 122 cm⁻¹ (65% Sr, 20% W and 13% O), and adds 1.53. The polar vibrations' mean frequency, weighted by what each adds and taken over inverse squares, is 213 cm⁻¹.", "The lowest optical vibration's kinetic energy is 65% Sr, 20% W and 13% O, and the highest one's 99% O.", "The structure's symmetry forbids piezoelectricity."]}, "run_times": {"this_property": ["r²SCAN DFPT Γ-point phonons, permittivity and Born charges with their ground state (15 atoms, 100 k-points, further k-points of its own for the field's response): 24 s on 16 vCPUs (AMD EPYC)."]}}